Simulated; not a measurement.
{"formula": "BiTeAt", "space_group": "P3m1", "property": "effective masses", "method": {"name": "r²SCAN+rVV10 without spin–orbit coupling or phonons, as the bare bands' conductivity masses, averaged over each edge's carriers at 300 K", "program": "The DFT code and BoltzTraP2 26.3.1", "known_error": "In our tests on two lead chalcogenides, of whose gaps spin–orbit coupling takes much, masses without it were about four times the measured ones or more."}, "notes": ["A carrier's mass is the harmonic mean over directions.", "The distance to the next band is the least at one k-point, among the states within 0.1 eV of the edge.", "Coordinates of k are in the reciprocal axes of the conventional cell.", "The remaining notes are on the crystal's structure and ground state.", "Nearly all the compounds of At from which the hull is built are copies of like elements' compounds, so a missing competing phase is likelier than usual.", "Spin–orbit coupling, left out unless a result names it, is strong in At. In our r²SCAN tests it raised four astatides' formation energies by 0.2 eV per At atom, lowered KAtF₄'s by as much, and narrowed the astatides' gaps by up to 0.9 eV.", "The ground state's two gaps alone don't show whether spin–orbit coupling has inverted the bands.", "Without spin–orbit coupling, the gap in r²SCAN+rVV10 of a compound of Pb, Bi or Po can be far wider than the real one, as it is in PbTe and Bi₂Te₃.", "With spin–orbit coupling a gap in r²SCAN+rVV10 is usually too narrow, unless the bands are inverted, so it needn't be nearer the real one than the gap without."], "caution": "Some of these results are doubtful; see the notes after them.", "values": {"electron_mass_mₑ": 0.32, "electron_masses_by_direction_mₑ": {"in the ab plane": 0.25, "along c": 0.64}, "electron_density_of_states_mass_mₑ": 0.32, "effective_density_of_conduction_states_at_300_K_per_cm3": 4.6e+18, "conduction_bottom_at": "A", "distance_to_the_next_conduction_band_eV": 0.57, "hole_mass_mₑ": 0.63, "hole_masses_by_direction_mₑ": {"in the ab plane": 0.57, "along c": 0.8}, "hole_density_of_states_mass_mₑ": 2.5, "effective_density_of_valence_states_at_300_K_per_cm3": 9.9e+19, "valence_top_at": "near k = (0.06, 0, 0.47)", "distance_to_the_next_valence_band_eV": 0.48}, "structure": {"cell": {"a": 4.392, "c": 7.076}, "sites": [["Bi", "1a", 0, 0, 0], ["Te", "1b", "1/3", "2/3", 0.2387], ["At", "1c", "2/3", "1/3", 0.6922]], "relaxed_in": "r²SCAN+rVV10", "starting_structure": "a guess, made by putting other elements into another crystal's structure, with its cell estimated from like compounds, by learned potentials and a fit to DFT's volumes"}, "ground_state": {"method": "r²SCAN+rVV10", "program": "dft", "energy_above_hull_meV_per_atom": 0, "magnetic_order": "none"}, "notes_on_the_results": {"notes": ["Spin–orbit coupling, which is left out, takes much of HSE06's gap, so the real masses may be far from these, and even several times lighter.", "Spin–orbit coupling may invert these bands, which would make these masses false."]}, "run_times": {"this_property": ["r²SCAN+rVV10 single point with band energies, 7 runs (3 atoms, 108 k-points): from 10 s (bands at 1 k-point) to 47 s (bands at 267 k-points) on 4 vCPUs (Intel Xeon), summing to 4.2 min.", "BoltzTraP2, band interpolation and Boltzmann transport (3 atoms, 2 bands, 796 irreducible k-points): 30 s on 4 vCPUs (AMD EPYC).", "Together these used 19 vCPU-minutes."]}}